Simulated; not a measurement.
{"formula": "KCuHgS2", "space_group": "P2/c", "property": "Bader charges", "method": {"name": "r²SCAN+rVV10, with Bader's analysis of the density", "program": "our DFT code", "known_error": "In our tests on over 100 crystals, our DFT code's and VASP's mean charges of an element differed by 0.01 e in the median, and by about 0.3 e at most, in perchlorates, where our DFT code's match a calculation with all the electrons."}, "notes": ["A Bader charge is not an oxidation state: in a salt it's usually smaller, and in an alloy it also counts how the atoms share the space.", "Our own script averages the atoms' charges, and gives any maximum of the density on a bond between two like atoms of a non-metal or metalloid to those atoms.", "The values leave out spin–orbit coupling.", "The remaining notes are on the crystal's structure and ground state.", "r²SCAN+rVV10 puts Cu's and Ag's filled d levels too high, so such a compound's gap is typically 0.6 to 1.1 eV too narrow, and can close."], "structure": {"cell": {"a": 6.99, "b": 4.952, "c": 7.25, "beta": 104.4}, "sites": [["K", "2e", 0, 0.2788, 0.25], ["Cu", "2b", 0.5, 0.5, 0], ["Hg", "2f", 0.5, 0.9574, 0.25], ["S", "4g", 0.2651, 0.2162, 0.9543]], "relaxed_in": "r²SCAN+rVV10", "starting_structure": "a calculated one from the Alexandria database"}, "values": {"mean_charges_e": {"K": 0.83, "Cu": 0.38, "Hg": 0.49, "S": -0.85}, "mean_basin_volumes_Å3": {"K": 21.1, "Cu": 17.1, "Hg": 22.9, "S": 30.2}}, "ground_state": {"method": "r²SCAN+rVV10", "program": "our DFT code", "energy_above_hull_meV_per_atom": 49, "magnetic_order": "none"}, "run_times": {"this_property": ["Our DFT code, r²SCAN+rVV10 single point with Bader charges (10 atoms, 150 k-points): 33 s on 4 vCPUs (Intel Xeon)."]}}